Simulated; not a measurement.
{"formula": "Cu4Zr7S16", "space_group": "R3m", "property": "point defect", "of": {"defect": "Zr on Cu's site", "site": ["Cu", "3a", 0, 0, 0.2866]}, "method": {"name": "HSE06 supercell at one k-point, with the atoms held where r²SCAN left them after a search in PBEsol, and corrected for its size", "program": "VASP 6.6.1, with our DFT code for the band gap and the permittivities, and pydefect 0.10.1 for the correction"}, "notes": ["Only the nearest neighbours are listed, so longer bonds may be left out.", "A shallow level's depth isn't the hybrid's own, since the model takes its mass and permittivity from the study in r²SCAN.", "The remaining notes are on the crystal's structure and ground state.", "r²SCAN puts Cu's and Ag's filled d levels too high, so such a compound's gap is typically 0.6 to 1.1 eV too narrow, and can close."], "caution": "Some of these results are doubtful; see the notes after them.", "structure": {"cell": {"a": 7.424, "c": 35.788}, "sites": [["Cu", "3a", 0, 0, 0], ["Cu", "3a", 0, 0, 0.119], ["Cu", "3a", 0, 0, 0.2866], ["Cu", "3a", 0, 0, 0.6202], ["Zr", "3a", 0, 0, 0.8099], ["Zr", "9b", 0.1616, 0.8384, 0.3891], ["Zr", "9b", 0.1676, 0.8324, 0.8931], ["S", "3a", 0, 0, 0.1845], ["S", "3a", 0, 0, 0.4304], ["S", "3a", 0, 0, 0.6838], ["S", "3a", 0, 0, 0.9341], ["S", "9b", 0.1612, 0.8388, 0.7658], ["S", "9b", 0.1678, 0.8322, 0.2642], ["S", "9b", 0.1694, 0.8306, 0.0176], ["S", "9b", 0.1743, 0.8257, 0.5178]], "relaxed_in": "r²SCAN", "starting_structure": "a guess, made by putting other elements into another crystal's structure, and relaxing or resizing it with learned potentials"}, "values": {"host_band_gap_eV": 1.09, "stable_charges": [3, 2, 1, 0], "further_charges_may_be_stable": true, "transition_levels": [{"charges": "+3/+2", "above_valence_band_eV": 1.02, "below_conduction_band_eV": 0.07, "kind": "shallow donor"}, {"charges": "+2/+1", "above_valence_band_eV": 1.06, "below_conduction_band_eV": 0.03, "kind": "shallow donor"}, {"charges": "+1/0", "above_valence_band_eV": 1.09, "below_conduction_band_eV": 0.0, "kind": "shallow donor"}]}, "ground_state": {"method": "r²SCAN", "program": "our DFT code", "energy_above_hull_meV_per_atom": 0, "magnetic_order": "none"}, "notes_on_the_results": {"notes": ["Charges from +3 to +1 were calculated, in a supercell of 81 atoms whose images lie 12.7 Å apart. There, at one mean-value k-point, away from Γ, VASP relaxed twelve defect structures with PBEsol, and then, with r²SCAN, the best at each charge that the defect held. A relaxation stops, often at its first step in the second functional, once it is predicted to gain under 4 meV more in the first or 8 meV in the second, and that gain is counted. One that runs out of steps may have up to 50 meV left. The size correction (after Kumagai and Oba) uses a static permittivity of 18 to 30 by axis, from our DFT code's perturbation theory with r²SCAN. That functional gives this crystal a direct gap of only 0.46 eV, so the permittivity is a rough one, from a coarse k-mesh that avoids the points of high symmetry. Of three sites it is on the one that is lowest at a charge of +3, by 2.16 and 2.53 eV in PBEsol. Its other charges were started only there, and on another site its levels may differ. Of the four sites that Cu has, only three were calculated.", "VASP then ran HSE06 on two of the defect's structures and on the perfect cell, with the atoms held. Those are the states that were stable in r²SCAN or might become so, with any other spin that lay lowest in PBEsol but that neither of the two could hold, and the hybrid hasn't tested any other charge. The valence-band top is the perfect cell's highest level, moved by r²SCAN's step from its k-point to the true top, and the gap of 1.1 eV is HSE06's by our DFT code.", "As the Fermi level rises through the gap, the defect's charge goes from +3 to +2, then +1, then 0. (+3/+2) is shallow: no deeper state of its electron was found, and a hydrogen-like model with a calculated band mass of 0.37 free-electron masses binds it by roughly 0.07 eV. (+2/+1) is shallow: no deeper state of its electron was found, and a hydrogen-like model with a calculated band mass of 0.37 free-electron masses binds it by roughly 0.031 eV. (+1/0) is shallow: no supercell had that charge, and a hydrogen-like model with a calculated band mass of 0.37 free-electron masses binds it by under 0.01 eV. No negative state was found to be stable in the gap.", "Counting from the valence-band top, the study from r²SCAN's energies, in the same gap, has (+3/+2) shallow, about 0.07 eV from the conduction-band bottom by a hydrogen-like model; (+2/+1) shallow, about 0.031 eV from the conduction-band bottom by a hydrogen-like model; (+1/0) shallow, under 0.01 eV from the conduction-band bottom by a hydrogen-like model.", "At a charge of +3, it has 6 S at 2.57 Å, where Cu had 3 S at 2.30 Å, and lies 0.8 Å off the site.", "At a charge of +2, HSE06 leaves a force of 1.2 eV/Å, net of any in the perfect cell, on an atom of a localised state that misses being stable by 0.21 eV, so that state might gain up to some tenths of an eV by relaxing.", "Where Zr has a partly filled d or f shell, its levels are less sure, since its structures and spins come from semilocal functionals, and a hybrid too can misplace such a shell. No run was made at a charge of 0, so a deeper state there isn't ruled out. No run was made at a negative charge, since the search stops where PBEsol shows no level of the defect's own for more electrons, so such a state isn't ruled out."], "on_the_method": {"known_error": "This sort of defect wasn't checked systematically, but donors' levels deeper than 0.1 eV were 0.3 eV from measured ones on average, and anion vacancies' 0.5 eV."}}, "run_times": {"this_property": ["Our DFT code, r²SCAN single point (27 atoms, 25 k-points): 12 s on 4 vCPUs (AMD EPYC).", "Our DFT code, HSE06 single point (27 atoms, 32 k-points): 97 s on 32 vCPUs (Intel Xeon).", "Our DFT code, r²SCAN single point with band energies (27 atoms, 32 k-points, bands at 4 k-points): 12 s on 4 vCPUs (AMD EPYC).", "Our DFT code, r²SCAN DFPT permittivity and Born charges with their ground state (27 atoms, 25 k-points): 15 min on 16 vCPUs (AMD EPYC).", "Our DFT code, r²SCAN DFPT Γ-point phonons with their ground state (27 atoms, 25 k-points): 4.1 h on 16 vCPUs (Intel Xeon).", "pydefect, finite-size charge corrections, 15 runs: 2 to 3 s each on 4 vCPUs (AMD EPYC), summing to 41 s.", "Its runs, timed or not, include those on the perfect crystal, and the semilocal search for the defect's structures."]}}